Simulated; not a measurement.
{"subject": "3C-SiC with Al on 3.7% of the Si sites (1.8×10²¹ cm⁻³)", "series": ["Dopants on 3.7% of the Si sites of 3C-SiC (1.8×10²¹ cm⁻³)", "Al on Si in 3C-SiC"], "host": {"name": "3C-SiC", "space_group": "F-43m", "conventional_vectors_ang": {"a": [4.357, 0.0, 0.0], "b": [0.0, 0.0, 4.357], "c": [0.0, -4.357, 0.0]}, "about": "Its lattice was relaxed beforehand in our DFT code, with r²SCAN.", "conduction_edge_at": "X", "valence_edge_at": "Γ"}, "cell": {"about": "One neutral dopant in a periodic cell with the undoped lattice, so the dopants form an ordered array, all of them substitutional, with no pairs, clusters or compensating defects. It doesn't show whether so much can be dissolved, or how much of it would be active in a real sample. In particular, one neutral dopant can't form a negative DX centre by taking another's electron.", "formula": "Si26C27Al", "nearest_dopants_apart_ang": 9.2, "vectors_ang": [[0.0, 6.535, 6.535], [6.535, 0.0, 6.535], [6.535, 6.535, 0.0]]}, "structure": {"method": "r²SCAN in VASP 6.6.1 (our patched build), on a k-mesh of 3×3×3, through Γ, with our own optimiser. PBEsol first relaxed 6 starts with no symmetry in a cell of 64 atoms: the dopant on its site, with its neighbours moved out or in, with a bond broken in either of two ways, and shaken. r²SCAN then relaxed the lowest few there, each with the symmetry that it nearly had, and the best once more with no symmetry and a bond stretched. The lowest, and up to three others that might be lower at this concentration, were then relaxed in this cell. A form with less symmetry is taken only if it's lower by about 0.03 eV. In r²SCAN, a dopant whose valence differs from the replaced atom's began with a moment, and unless one is given lost it, or was lower without it. A hybrid's own relaxation, which wasn't run, might trap a carrier that this leaves free.", "site": "Si site, beside 4 C", "point_group": "-43m", "keeps_the_site's_symmetry": true, "dopant's_move_ang": 0.0, "bonds_ang": ["C 1.969", "C 1.969", "C 1.969", "C 1.969"], "the_replaced_atom's_bonds_ang": ["C 1.887", "C 1.887", "C 1.887", "C 1.887"], "atoms_near_the_dopant_ang": ["Al 0.000 0.000 0.000", "C 1.137 -1.137 -1.137", "C 1.137 1.137 1.137", "C -1.137 -1.137 1.137", "C -1.137 1.137 -1.137", "Si 2.176 2.176 0.009", "Si -2.176 -2.176 0.009", "Si 2.176 0.009 2.176", "Si -0.009 -2.176 2.176", "Si -2.176 0.009 -2.176", "Si -0.009 2.176 -2.176", "Si 0.009 2.176 2.176", "Si -2.176 -0.009 2.176", "Si -2.176 2.176 -0.009", "Si 0.009 -2.176 -2.176", "Si 2.176 -0.009 -2.176", "Si 2.176 -2.176 -0.009", "C 3.266 1.089 -1.089", "C -1.089 -3.267 -1.089", "C 3.267 -1.089 1.089", "C 1.089 -3.267 1.089", "C -1.089 -1.089 -3.267", "C 1.089 1.089 -3.267", "C 1.089 -1.089 3.267", "C 1.089 3.267 -1.089", "C -3.267 -1.089 -1.089", "C -1.089 1.089 3.267", "C -1.089 3.267 1.089", "C -3.267 1.089 1.089"]}, "lattice_strain": {"method": "r²SCAN in VASP 6.6.1 (our patched build): the doped cell's stress, less the undoped cell's and corrected for the plane waves' cutoff and the forces left on its atoms, over the host's stiffness. This is the strain that would free the cell, to first order, averaged over the dopant's orientations. It includes the free carriers' own effect. The bands below are at the undoped lattice, and the gap's further change is the undoped host's under this strain, in r²SCAN.", "known_error": "Against measured lattices, for 17 dopants in Si, Ge, diamond, GaAs, GaSb and two oxides, the median error in the strain over the dopants' density was 0.25 Å³, or 9%, with every sign right, which passed our check. In those oxides, Nb's in SrTiO₃ was 1% too large, and Sn's in In₂O₃ 37% too small. It has no layered host.", "mean_linear_strain_percent": 0.209, "linear_strain_over_the_dopants'_density_ang3": 1.16, "gap's_further_change_eV": 0.004}, "bands": {"method": "Each method is a self-consistent run in VASP 6.6.1 (our patched build) on the structure above, with a Gaussian smearing of 0.08 eV and no spin–orbit coupling. Our own script unfolds its orbitals by projecting them on the host's Bloch states. A doped cell's band edge is where most of the weight of the host's edge state has gone, so the dopant's own states may lie in the gap beyond it. Where the dopant splits degenerate states, an edge or valley is the mean of those that fold onto one k-point of the cell. Changes are from the same cell with no dopant, and an edge's own shift is against the mean potential at the cores of the host's atoms beyond the dopant's neighbours. A share on an atom is that of the weight within all the atoms' spheres. Carriers count as free where over half of their orbital (or 35%, if that gives a whole number of them) lies on the host's few states nearest the edge, or nearly all on its nearest dozen, and the edge itself holds some. Two filled orbitals that share one such state evenly count as one. The plane waves reach 430 eV, with the PAW files Al_GW, C_GW and Si_GW. The undoped host's Fermi surface for that many carriers comes from fine k-meshes of its primitive cell, in the same method, at 0 K, and gives the rigid bands' values. The unfolded band's shift and slope at 4 pairs of k-points then give the values with the dopant, and those with the same carriers in a uniform background in its place. Those points lie away from the array's Bragg planes, on HSE06's surface for the nearest of 0.5, 1, 2 or 3 carriers in the cell. An ordered array also slows an orbital just by mixing in the host's states that it folds nearby, as a random alloy wouldn't. So the slope is divided by that which the same mixture of up to 14 of the nearest would have in the rigid bands. The Fermi level and the edges keep the array's repulsion between those states, except among nearly level ones, whose mean is taken. The optical mass is ne²/ε₀ωp², with ωp unscreened, so a measured plasma edge lies lower by about √ε∞. It has no enhancement by phonons. None of these functionals has the carriers' dynamical screening, which narrows a real doped crystal's gap, and only the hybrid has part of their exchange. The array folds host states near the valence edge onto each other, and the dopant's self-consistent potential mixes them. The scattering potential is the root-mean-square matrix element between those that first become nearly level, about 0.26 eV from the edge and 0.83 Å⁻¹ apart, times the cell's volume. Where a second band is nearly level at the same wavevector, the mean includes the element with it too, which may be zero by symmetry. In the Born approximation the rate of scattering between them goes as its square. It isn't a mobility, and says nothing of scattering between other states. It's left out where the dopant mixes them strongly with further levels.", "known_error": "The masses missed our check against measured plasma energies: for 10 pairs of host and dopant, HSE06's median error was 32%, and the meta-GGAs' 19 to 34%. In HSE06, Mo in In₂O₃ got no mass, and counts as a miss. P in Ge was within 1%, Sn in In₂O₃ about 10% too light, C in GaAs 45% too heavy, and Nb in SrTiO₃ 65% too light. Two labs' masses for Al in ZnO themselves differ by a factor of 1.8. The rise of the absorption edge, or of the Fermi level over the valence edge, missed our check: for 10 donors in oxides and GaN, HSE06's was always above the measured one, by a median of 0.24 eV, or 82%, and the meta-GGAs' by 0.23 to 0.29 eV. It had the right order in 39 of the 41 pairs of one lab's samples that differ by over 0.05 eV. The gap's narrowing by carriers missed our check: for Si in β-Ga₂O₃ and Zn in GaAs, HSE06 gave only about 12% of that inferred from measurements, and the meta-GGAs about 5%. In our tests on F in ZnO and Al in Si, a cutoff of 620 eV with finer grids moved the meta-GGAs' change of gap, Fermi level and mass by at most 1%. For Al in 54 atoms of Si, a finer k-mesh moved HSE06's by 3%, 1% and under 1%. The array's shape matters. For 147 dopants in two shapes of cell, scaled to one concentration, r²SCAN's change of gap differed by a median of 0.012 eV (28% of it), and for one in ten by over 0.04 eV, or more than its own size. Between two shapes of cell, for 120 donors and acceptors in r²SCAN, the dopant's effect on the Fermi level differed by a median of 0.006 eV (2% of its depth), and for one in ten by over 0.04 eV (9%). Its effect on the mass differed by under 4% of the mass for nine in ten.", "HSE06, a screened hybrid": {"k_mesh": "2×2×2, through Γ", "spin": "It was run without spin.", "outcome": "Each dopant gives 1 free hole to the host's valence band, or 1.8×10²¹ cm⁻³.", "undoped_gap_eV": 2.224, "gap_change_eV": -0.113, "conduction_edge": {"shift_eV": 0.084, "weight_kept_percent": 100, "on_the_dopant_percent": 1.8}, "valence_edge": {"shift_eV": 0.197, "weight_kept_percent": 87, "on_the_dopant_percent": 3.3, "split_between": [{"shift_eV": -0.45, "weight_percent": 12}, {"shift_eV": 0.197, "weight_percent": 87}]}, "free_holes": {"with_the_dopant": {"fermi_level_below_the_valence_edge_eV": 0.203, "fermi_level_below_the_conduction_edge_eV": 2.314, "optical_mass_in_electron_masses": 0.733, "unscreened_plasma_energy_eV": 1.84}, "undoped_in_a_uniform_background": {"gap_change_eV": -0.016, "fermi_level_below_the_valence_edge_eV": 0.214, "optical_mass_in_electron_masses": 0.669, "unscreened_plasma_energy_eV": 1.92}, "undoped_with_rigid_bands": {"fermi_level_below_the_valence_edge_eV": 0.185, "optical_mass_in_electron_masses": 0.683, "unscreened_plasma_energy_eV": 1.9, "states_at_the_fermi_level_per_eV_cm3": 1.3e+22}}, "band_at_the_fermi_surface": {"slope_over_the_undoped_band's": 0.93, "at_each_pair_of_k_points": [0.94, 0.93, 0.93, 0.93], "with_only_the_seven_nearest_put_down_to_the_array": 0.94, "with_the_array's_own_slowing": 0.87, "weight_kept_percent": 85, "on_the_dopant_percent": 3.6, "mostly_in_its_shell": "p", "on_the_replaced_atom_when_undoped_percent": 1.0}, "scattering_potential_for_holes_eV_ang3": 18.0}, "r²SCAN, a meta-GGA": {"k_mesh": "6×6×6, through Γ", "spin": "It was started with a moment, and lost it.", "outcome": "Each dopant gives 1 free hole to the host's valence band, or 1.8×10²¹ cm⁻³.", "undoped_gap_eV": 1.72, "gap_change_eV": -0.046, "conduction_edge": {"shift_eV": 0.084, "weight_kept_percent": 99, "on_the_dopant_percent": 1.7}, "valence_edge": {"shift_eV": 0.13, "weight_kept_percent": 87, "on_the_dopant_percent": 3.3, "split_between": [{"shift_eV": -0.438, "weight_percent": 12}, {"shift_eV": 0.13, "weight_percent": 87}]}, "free_holes": {"with_the_dopant": {"fermi_level_below_the_valence_edge_eV": 0.169, "fermi_level_below_the_conduction_edge_eV": 1.844, "optical_mass_in_electron_masses": 0.781, "unscreened_plasma_energy_eV": 1.78}, "undoped_in_a_uniform_background": {"gap_change_eV": 0.046, "fermi_level_below_the_valence_edge_eV": 0.179, "optical_mass_in_electron_masses": 0.711, "unscreened_plasma_energy_eV": 1.86}, "undoped_with_rigid_bands": {"fermi_level_below_the_valence_edge_eV": 0.18, "optical_mass_in_electron_masses": 0.708, "unscreened_plasma_energy_eV": 1.87, "states_at_the_fermi_level_per_eV_cm3": 1.4e+22}, "rigid_bands'_change_with_spin_orbit_coupling": {"fermi_level's_depth_eV": 0.005, "optical_mass_percent": 1}}, "band_at_the_fermi_surface": {"slope_over_the_undoped_band's": 0.91, "at_each_pair_of_k_points": [0.91, 0.9, 0.91, 0.91], "with_only_the_seven_nearest_put_down_to_the_array": 0.91, "with_the_array's_own_slowing": 0.84, "weight_kept_percent": 85, "on_the_dopant_percent": 3.5, "mostly_in_its_shell": "p", "on_the_replaced_atom_when_undoped_percent": 1.0}, "scattering_potential_for_holes_eV_ang3": 17.0}, "TASK, a meta-GGA made for band gaps": {"k_mesh": "6×6×6, through Γ", "spin": "It was started with a moment, and lost it.", "outcome": "Each dopant gives 1 free hole to the host's valence band, or 1.8×10²¹ cm⁻³.", "undoped_gap_eV": 1.99, "gap_change_eV": -0.042, "conduction_edge": {"shift_eV": 0.087, "weight_kept_percent": 99, "on_the_dopant_percent": 1.6}, "valence_edge": {"shift_eV": 0.129, "weight_kept_percent": 88, "on_the_dopant_percent": 3.0, "split_between": [{"shift_eV": -0.474, "weight_percent": 11}, {"shift_eV": 0.129, "weight_percent": 88}]}, "free_holes": {"with_the_dopant": {"fermi_level_below_the_valence_edge_eV": 0.176, "fermi_level_below_the_conduction_edge_eV": 2.124, "optical_mass_in_electron_masses": 0.739, "unscreened_plasma_energy_eV": 1.83}, "undoped_in_a_uniform_background": {"gap_change_eV": 0.049, "fermi_level_below_the_valence_edge_eV": 0.187, "optical_mass_in_electron_masses": 0.675, "unscreened_plasma_energy_eV": 1.91}, "undoped_with_rigid_bands": {"fermi_level_below_the_valence_edge_eV": 0.187, "optical_mass_in_electron_masses": 0.672, "unscreened_plasma_energy_eV": 1.92, "states_at_the_fermi_level_per_eV_cm3": 1.3e+22}}, "band_at_the_fermi_surface": {"slope_over_the_undoped_band's": 0.91, "at_each_pair_of_k_points": [0.91, 0.91, 0.91, 0.91], "with_only_the_seven_nearest_put_down_to_the_array": 0.91, "with_the_array's_own_slowing": 0.85, "weight_kept_percent": 86, "on_the_dopant_percent": 3.3, "mostly_in_its_shell": "p", "on_the_replaced_atom_when_undoped_percent": 1.0}, "scattering_potential_for_holes_eV_ang3": 17.0}, "LAK, a meta-GGA made for gaps and bonding": {"k_mesh": "6×6×6, through Γ", "spin": "It was started with a moment, and lost it.", "outcome": "Each dopant gives 1 free hole to the host's valence band, or 1.8×10²¹ cm⁻³.", "undoped_gap_eV": 2.132, "gap_change_eV": -0.054, "conduction_edge": {"shift_eV": 0.081, "weight_kept_percent": 99, "on_the_dopant_percent": 1.8}, "valence_edge": {"shift_eV": 0.135, "weight_kept_percent": 87, "on_the_dopant_percent": 3.4, "split_between": [{"shift_eV": -0.44, "weight_percent": 12}, {"shift_eV": 0.136, "weight_percent": 87}]}, "free_holes": {"with_the_dopant": {"fermi_level_below_the_valence_edge_eV": 0.171, "fermi_level_below_the_conduction_edge_eV": 2.249, "optical_mass_in_electron_masses": 0.787, "unscreened_plasma_energy_eV": 1.77}, "undoped_in_a_uniform_background": {"gap_change_eV": 0.049, "fermi_level_below_the_valence_edge_eV": 0.184, "optical_mass_in_electron_masses": 0.711, "unscreened_plasma_energy_eV": 1.86}, "undoped_with_rigid_bands": {"fermi_level_below_the_valence_edge_eV": 0.184, "optical_mass_in_electron_masses": 0.707, "unscreened_plasma_energy_eV": 1.87, "states_at_the_fermi_level_per_eV_cm3": 1.4e+22}}, "band_at_the_fermi_surface": {"slope_over_the_undoped_band's": 0.9, "at_each_pair_of_k_points": [0.9, 0.9, 0.9, 0.9], "with_only_the_seven_nearest_put_down_to_the_array": 0.9, "with_the_array's_own_slowing": 0.83, "weight_kept_percent": 85, "on_the_dopant_percent": 3.8, "mostly_in_its_shell": "p", "on_the_replaced_atom_when_undoped_percent": 1.0}, "scattering_potential_for_holes_eV_ang3": 17.0}, "agreement": "The methods agree on the number of free carriers. At the undoped lattice the gap narrows in HSE06, r²SCAN, TASK and LAK. Against the rigid bands', the optical mass changes by no more than 8% in HSE06, and rises in r²SCAN, TASK and LAK. That difference may be due to the correction for the array, rather than to the functionals."}, "run_times": ["PBEsol relaxation of a doped cell in VASP, 6 runs (64 atoms): 125 to 283 s each on 8 vCPUs (AMD EPYC).", "r²SCAN relaxation of a doped cell in VASP, 2 runs (54 to 64 atoms): 481 to 523 s each on 16 vCPUs (AMD EPYC, Intel Xeon).", "r²SCAN relaxation of a doped cell in VASP (64 atoms): 1,295 s on 32 vCPUs (AMD EPYC).", "r²SCAN relaxation of a doped cell in VASP (54 atoms): 343 s on 8 vCPUs (AMD EPYC).", "r²SCAN bands of the doped cell in VASP (54 atoms): 484 s on 16 vCPUs (AMD EPYC).", "r²SCAN stress of the doped cell in VASP (54 atoms): 1,230 s on 16 vCPUs (AMD EPYC).", "r²SCAN stress of the undoped cell in VASP (54 atoms): 946 s on 16 vCPUs (AMD EPYC).", "r²SCAN bands of the doped cell in VASP (54 atoms): 1,006 s on 32 vCPUs (AMD EPYC).", "r²SCAN bands of the undoped cell in VASP (54 atoms): 310 s on 32 vCPUs (AMD EPYC).", "r²SCAN bands of the undoped cell with carriers in a uniform background in VASP (54 atoms): 297 s on 32 vCPUs (AMD EPYC).", "TASK bands of the doped cell in VASP (54 atoms): 441 s on 32 vCPUs (Intel Xeon).", "TASK bands of the undoped cell in VASP (54 atoms): 314 s on 32 vCPUs (AMD EPYC).", "TASK bands of the undoped cell with carriers in a uniform background in VASP (54 atoms): 234 s on 32 vCPUs (Intel Xeon).", "LAK bands of the doped cell in VASP (54 atoms): 538 s on 32 vCPUs (AMD EPYC).", "LAK bands of the undoped cell in VASP (54 atoms): 328 s on 32 vCPUs (AMD EPYC).", "LAK bands of the undoped cell with carriers in a uniform background in VASP (54 atoms): 207 s on 32 vCPUs (AMD EPYC).", "HSE06 bands of the doped cell in VASP (54 atoms): 836 s on 32 vCPUs (AMD EPYC).", "HSE06 bands of the undoped cell in VASP (54 atoms): 1,647 s on 32 vCPUs (AMD EPYC).", "HSE06 bands of the undoped cell with carriers in a uniform background in VASP (54 atoms): 1,059 s on 32 vCPUs (AMD EPYC)."]}